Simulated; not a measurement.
{"material": "amorphous SiO₂/largely crystalline HfO₂ with an oxide layer of 75% Zr and 25% Pr", "family": "dipole layers between amorphous silica and largely crystalline hafnia", "design": {"dopant": "Pr", "codopant": "Zr", "share": 75}, "added_cations_1e14_per_cm2": {"Pr": 1.81, "Zr": 5.44}, "method": "Learned potentials made this structure. NEP89 quenched the two films, and PET-MAD relaxed them, and then, with every mass set to 25 u, melted the middle of the stack at 5000 K, held it at 3200 K for 4.5 ps, cooled it to 1400 K in 9 ps and then to 100 K, and relaxed it. r²SCAN in our DFT code at 500 eV (PAW, Γ point, dipole correction) then relaxed it for up to 12 steps, towards 0.12 eV/Å. Atoms tagged 0 stayed where the potentials put them, and those tagged 2 moved as one body. The undoped stacks' and crystalline oxides' values were calculated beforehand in our DFT code, with the same PAW files. A threshold shift is the vacuum step of a blank, which is the same stack with a layer of HfO₂, less this stack's. The learned potential is poor for open 4f shells, so it melted La in place of Pr, and only the DFT relaxation tells the two apart. There Pr is trivalent, with its 4f electrons held in the core, so their levels are left out of the gap.", "check_against_measurements": "This method missed its check: for six elements, differences between mean shifts were 0.32 V off, where 0.25 was allowed and predicting no change gives 0.44. That supports a large change's direction, and not its size. The other quantities are unchecked. No measured shift was compared for Pr. No measured shift was compared for Zr.", "limits": "There is no silicon channel, gate metal or fixed charge, and the layer was put at the interface by hand. The potentials have no explicit long-range electrostatics. PET-MAD's energies favour large dipoles more than r²SCAN's do, so it probably exaggerates differences between layers. The slab's free faces can set its gap. The melt's height is fixed by an assumed volume for each oxide, which the added thickness mostly repeats.", "note": "This is one small glass. Its step scatters from glass to glass by 0.6 to 1.2 V, depending on the layer, so only the mean of many is a prediction. A state's shares are as our DFT code divides it among the atoms, and another division would give other shares.", "caution": "Some of these results are doubtful; see the notes after them.", "zero_of_the_shifts": "The blank only adds HfO₂ to HfO₂, which should shift nothing, yet its vacuum step lies 0.26 ± 0.05 V from that of the stack with no layer, for an unknown cause. So the zero of these shifts is unsure by about that much, and those from the blank were mostly more negative than the measured ones.", "threshold_shift_of_all_cells_V": {"mean": -0.261, "standard_error": 0.068, "cells": 128, "mean_from_the_stack_with_no_layer": 0.004}, "r2SCAN": {"vacuum_step_hafnia_less_silica_eV": -1.304, "slab_gap_eV": 4.336, "highest_filled_state_shares": {"Si": 0.0, "O": 0.95, "Hf": 0.04, "Zr": 0.0, "Pr": 0.0}, "lowest_empty_state_shares": {"Si": 0.01, "O": 0.34, "Hf": 0.12, "Zr": 0.51, "Pr": 0.01}, "threshold_shift_V": -0.609, "largest_force_left_eV_per_angstrom": 0.084, "dopants": {"Pr": {"effective_coordination_number": 7.84, "oxygen_bond_angstrom": 2.495, "share_of_its_oxygens_on_Si": 0.29, "share_of_its_oxygens_on_Hf": 0.71}, "Zr": {"effective_coordination_number": 4.4, "oxygen_bond_angstrom": 2.036, "share_of_its_oxygens_on_Si": 0.73, "share_of_its_oxygens_on_Hf": 0.27}}, "Si_O_Si_bridges": 37, "oxygens_on_one_Si": 22, "O_O_bonds": 0}, "structure_from_the_learned_potentials": {"cell_angstrom": [10.5, 10.5, 29.0], "elements": "Si Si O O O O Si Si O Si Si Si O O Si O O O O O Si Si Si O Si Si O O Si Si O Si O O O O O Si Si O O O O O O O O O O O Si O Si O O O Si O O O Si O O O O O O O O Si Si O O O O O O O O Hf Hf O Hf Hf O O Hf O O Hf Hf O O O Hf O O O O O O O Hf O O Hf Hf Hf Hf O O Hf Hf O O O Hf Hf O O O O O O Hf O O Hf Hf O O O O Hf O O Hf O O O Hf O Hf O O O O Zr Zr O O O Pr O O Zr Pr O Zr O O Zr O O O Zr O", "tags": "01010001011101111101010101100000111011110001101110110101101000011001101012222211222222211221121212121111111222211221222111212212121221111122111111111111111111111111111", "positions_angstrom": [[0.085, 1.847, 6.113], [1.165, 8.373, 9.225], [5.733, 1.923, 8.776], [1.5, 4.034, 9.855], [9.48, 2.924, 5.482], [9.494, 8.159, 6.053], [8.336, 3.964, 6.109], [6.872, 4.511, 16.913], [6.788, 7.422, 5.823], [2.677, 3.396, 10.74], [6.914, 1.089, 9.509], [2.406, 9.873, 14.465], [6.843, 3.628, 5.534], [5.582, 1.942, 14.959], [5.632, 9.038, 10.413], [2.378, 1.928, 11.352], [2.258, 9.046, 13.076], [7.583, 3.357, 15.976], [8.656, 5.58, 6.004], [7.856, 6.345, 13.089], [0.212, 9.227, 6.404], [0.041, 4.469, 10.347], [4.4, 2.756, 8.381], [6.952, 1.496, 11.074], [8.275, 7.118, 6.485], [9.043, 6.823, 9.393], [1.845, 9.402, 10.265], [4.267, 8.167, 5.042], [3.259, 9.254, 5.792], [3.869, 7.798, 8.16], [1.657, 8.867, 5.681], [5.261, 3.991, 5.795], [6.841, 5.812, 16.002], [7.974, 6.407, 10.514], [3.21, 0.709, 13.881], [4.216, 2.88, 5.17], [6.609, 9.968, 9.505], [6.256, 9.007, 14.594], [6.978, 6.606, 11.771], [3.912, 3.331, 9.746], [1.594, 2.156, 5.564], [10.28, 0.24, 5.917], [2.362, 7.375, 8.588], [4.797, 8.023, 9.462], [3.046, 8.853, 15.535], [8.092, 7.309, 8.105], [8.339, 1.406, 8.837], [1.045, 10.444, 15.092], [1.672, 3.41, 13.968], [3.715, 9.208, 7.362], [4.616, 4.609, 12.46], [10.276, 7.786, 9.898], [5.203, 6.975, 5.721], [5.73, 5.524, 11.751], [8.313, 3.641, 7.689], [8.751, 1.553, 14.757], [8.547, 3.177, 14.6], [0.012, 2.103, 7.715], [9.964, 5.483, 9.218], [4.516, 6.73, 7.161], [3.172, 1.799, 5.841], [5.078, 5.465, 5.095], [3.427, 1.845, 7.452], [0.169, 4.81, 11.939], [9.6, 3.184, 10.105], [3.462, 0.288, 5.285], [4.916, 3.97, 7.408], [4.239, 5.01, 13.993], [4.605, 10.058, 11.182], [9.313, 2.744, 8.583], [0.707, 4.622, 13.46], [0.502, 9.185, 8.023], [5.843, 9.732, 16.035], [4.299, 4.386, 22.145], [1.822, 2.631, 23.903], [4.631, 6.136, 23.957], [9.881, 2.629, 23.958], [1.822, 6.134, 23.904], [2.846, 9.644, 20.278], [9.431, 6.29, 18.59], [3.188, 9.633, 22.43], [7.071, 9.635, 23.902], [5.776, 7.882, 23.532], [0.525, 4.378, 23.533], [4.299, 0.884, 22.146], [1.771, 7.884, 21.944], [0.524, 7.88, 23.532], [3.374, 6.104, 16.364], [8.709, 10.127, 16.662], [0.527, 0.879, 23.533], [8.439, 9.632, 22.43], [0.023, 4.475, 18.452], [2.754, 4.399, 18.352], [9.551, 0.88, 22.145], [3.95, 2.634, 18.384], [7.021, 7.88, 21.945], [0.053, 7.983, 18.31], [1.822, 9.631, 23.903], [0.318, 9.678, 20.093], [7.073, 6.135, 23.904], [7.858, 1.368, 18.196], [2.707, 7.697, 18.323], [6.717, 4.38, 19.923], [5.538, 2.687, 19.876], [8.163, 2.734, 20.292], [1.492, 7.963, 19.873], [1.482, 4.432, 19.948], [3.188, 6.135, 22.43], [5.774, 0.882, 23.532], [4.63, 9.632, 23.957], [7.069, 2.631, 23.902], [3.996, 6.174, 18.462], [9.317, 9.537, 18.622], [9.882, 6.13, 23.955], [1.771, 4.382, 21.947], [5.346, 7.613, 18.129], [8.438, 2.629, 22.431], [8.439, 6.13, 22.43], [4.628, 2.636, 23.958], [8.123, 9.785, 20.233], [2.917, 2.65, 20.259], [8.116, 6.065, 20.271], [9.549, 4.378, 22.146], [0.399, 2.572, 20.038], [3.188, 2.635, 22.43], [7.021, 0.882, 21.946], [2.744, 1.024, 18.242], [5.774, 4.384, 23.534], [9.495, 2.676, 18.627], [7.019, 4.384, 21.947], [5.531, 5.981, 19.954], [1.771, 0.885, 21.945], [9.55, 7.881, 22.143], [6.584, 7.852, 19.745], [8.038, 7.863, 18.392], [2.907, 6.086, 20.299], [6.664, 0.954, 19.811], [9.763, 4.303, 14.38], [4.3, 7.884, 22.144], [9.881, 9.63, 23.957], [1.554, 0.807, 19.855], [0.367, 6.217, 20.102], [10.158, 0.825, 16.091], [5.672, 9.72, 19.67], [5.402, 1.225, 17.763], [10.486, 0.78, 18.199], [3.149, 4.608, 11.736], [6.806, 0.963, 16.333], [3.665, 2.656, 14.484], [5.168, 7.863, 14.214], [9.687, 6.132, 16.491], [4.9, 2.988, 12.609], [1.256, 4.581, 16.376], [3.252, 2.889, 16.336], [5.48, 4.284, 17.738], [6.494, 1.692, 12.935], [4.078, 9.553, 17.786], [6.377, 8.11, 11.528], [2.762, 10.444, 11.636], [6.506, 10.283, 13.62], [7.72, 8.371, 14.907], [3.423, 6.903, 14.652], [10.221, 2.744, 16.625], [1.387, 5.939, 14.16], [7.638, 3.288, 13.299], [8.367, 6.581, 15.015], [7.942, 4.509, 18.194]]}, "structure_after_r2SCAN": {"cell_angstrom": [10.5, 10.5, 29.0], "elements": "Si Si O O O O Si Si O Si Si Si O O Si O O O O O Si Si Si O Si Si O O Si Si O Si O O O O O Si Si O O O O O O O O O O O Si O Si O O O Si O O O Si O O O O O O O O Si Si O O O O O O O O Hf Hf O Hf Hf O O Hf O O Hf Hf O O O Hf O O O O O O O Hf O O Hf Hf Hf Hf O O Hf Hf O O O Hf Hf O O O O O O Hf O O Hf Hf O O O O Hf O O Hf O O O Hf O Hf O O O O Zr Zr O O O Pr O O Zr Pr O Zr O O Zr O O O Zr O", "tags": "01010001011101111101010101100000111011110001101110110101101000011001101012222211222222211221121212121111111222211221222111212212121221111122111111111111111111111111111", "positions_angstrom": [[0.085, 1.847, 6.113], [1.171, 8.388, 9.231], [5.733, 1.923, 8.776], [1.447, 4.253, 9.81], [9.48, 2.924, 5.482], [9.494, 8.159, 6.053], [8.336, 3.964, 6.109], [6.639, 5.165, 16.928], [6.788, 7.422, 5.823], [2.628, 3.605, 10.689], [6.906, 1.184, 9.595], [2.155, 10.387, 14.534], [6.843, 3.628, 5.534], [5.406, 2.46, 14.992], [5.505, 9.191, 10.446], [2.258, 2.166, 11.347], [2.066, 9.456, 13.181], [7.33, 4.022, 15.962], [8.656, 5.58, 6.004], [7.731, 6.715, 13.181], [0.212, 9.227, 6.404], [-0.031, 4.554, 10.347], [4.4, 2.756, 8.381], [6.864, 1.752, 11.113], [8.275, 7.118, 6.485], [8.981, 6.917, 9.439], [1.803, 9.45, 10.281], [4.267, 8.167, 5.042], [3.259, 9.254, 5.792], [3.869, 7.798, 8.16], [1.657, 8.867, 5.681], [5.261, 3.991, 5.795], [6.656, 6.499, 16.065], [7.898, 6.714, 10.596], [3.014, 1.17, 13.974], [4.216, 2.88, 5.17], [6.588, 10.077, 9.636], [6.0, 9.544, 14.646], [6.88, 6.888, 11.835], [3.862, 3.373, 9.716], [1.594, 2.156, 5.564], [10.28, 0.24, 5.917], [2.362, 7.375, 8.588], [4.777, 8.111, 9.467], [2.782, 9.389, 15.629], [8.092, 7.309, 8.105], [8.339, 1.43, 8.908], [0.76, 10.974, 15.082], [1.468, 3.857, 14.049], [3.715, 9.208, 7.362], [4.45, 4.996, 12.464], [10.295, 7.787, 9.905], [5.203, 6.975, 5.721], [5.65, 5.801, 11.777], [8.313, 3.641, 7.689], [8.459, 2.117, 14.856], [8.3, 3.743, 14.62], [0.012, 2.103, 7.715], [9.749, 5.504, 9.262], [4.516, 6.73, 7.161], [3.172, 1.799, 5.841], [5.078, 5.465, 5.095], [3.427, 1.845, 7.452], [0.036, 4.99, 11.918], [9.665, 3.181, 10.099], [3.462, 0.288, 5.285], [4.916, 3.97, 7.408], [3.987, 5.505, 13.937], [4.417, 10.216, 11.124], [9.313, 2.744, 8.583], [0.501, 5.032, 13.472], [0.502, 9.185, 8.023], [5.621, 10.305, 16.078], [3.967, 5.098, 22.178], [1.49, 3.343, 23.936], [4.299, 6.848, 23.99], [9.549, 3.34, 23.991], [1.49, 6.845, 23.937], [2.552, 10.332, 20.309], [9.179, 6.97, 18.618], [2.856, 10.344, 22.463], [6.739, 10.346, 23.935], [5.444, 8.594, 23.565], [0.193, 5.09, 23.566], [3.967, 1.596, 22.179], [1.439, 8.595, 21.978], [0.192, 8.591, 23.565], [3.078, 6.689, 16.362], [8.46, 10.754, 16.705], [0.195, 1.591, 23.566], [8.107, 10.344, 22.463], [-0.224, 5.142, 18.464], [2.496, 5.055, 18.367], [9.219, 1.592, 22.178], [3.697, 3.29, 18.416], [6.689, 8.591, 21.978], [-0.226, 8.678, 18.347], [1.49, 10.343, 23.936], [0.023, 10.36, 20.157], [6.741, 6.846, 23.938], [7.623, 2.002, 18.252], [2.436, 8.391, 18.344], [6.437, 5.057, 19.945], [5.254, 3.368, 19.912], [7.875, 3.44, 20.318], [1.211, 8.649, 19.899], [1.211, 5.106, 19.965], [2.856, 6.847, 22.464], [5.442, 1.594, 23.566], [4.298, 10.344, 23.99], [6.737, 3.343, 23.935], [3.692, 6.857, 18.47], [9.031, 10.224, 18.699], [9.55, 6.842, 23.988], [1.439, 5.094, 21.98], [5.078, 8.258, 18.139], [8.106, 3.341, 22.464], [8.106, 6.842, 22.463], [4.296, 3.347, 23.991], [7.832, 10.514, 20.29], [2.62, 3.349, 20.288], [7.811, 6.747, 20.288], [9.217, 5.09, 22.179], [0.11, 3.245, 20.065], [2.856, 3.346, 22.463], [6.689, 1.593, 21.979], [2.497, 1.679, 18.287], [5.441, 5.095, 23.567], [9.227, 3.35, 18.654], [6.686, 5.095, 21.98], [5.222, 6.638, 19.972], [1.439, 1.596, 21.978], [9.217, 8.593, 22.176], [6.284, 8.498, 19.769], [7.769, 8.55, 18.454], [2.599, 6.783, 20.316], [6.372, 1.622, 19.841], [9.569, 4.799, 14.409], [3.968, 8.596, 22.177], [9.549, 10.341, 23.99], [1.272, 1.481, 19.884], [0.07, 6.9, 20.127], [9.935, 1.418, 16.143], [5.393, 10.376, 19.685], [5.163, 1.858, 17.811], [10.247, 1.424, 18.232], [3.069, 4.888, 11.607], [6.593, 1.538, 16.394], [3.467, 3.122, 14.53], [4.916, 8.39, 14.294], [9.53, 6.77, 16.517], [4.719, 3.378, 12.668], [1.015, 5.164, 16.375], [3.049, 3.485, 16.361], [5.248, 4.92, 17.738], [6.342, 2.142, 12.941], [3.835, 10.215, 17.799], [6.208, 8.354, 11.64], [2.601, 10.662, 11.601], [6.182, 10.759, 13.596], [7.498, 8.958, 14.884], [3.164, 7.453, 14.634], [9.965, 3.348, 16.65], [1.148, 6.4, 14.1], [7.46, 3.775, 13.268], [8.205, 7.193, 15.057], [7.7, 5.162, 18.211]]}, "notes_on_the_results": {"known_limit": "Where our DFT code holds a lanthanide's 4f shell in the core, it uses pslibrary's PAW files with an added f projector. That projector was set by agreement with VASP, so a repeat in VASP isn't wholly independent. "}, "run_times": ["melt and quench of 2 cells with the learned potential PET-MAD, 64 runs (167 atoms): 2,138 to 7,939 s each on 4 vCPUs (AMD EPYC, Intel Xeon).", "r²SCAN relaxation in our DFT code, 128 runs (167 atoms): 136 to 1,283 s each on 16 vCPUs (AMD EPYC, Intel Xeon).", "HSE06 single point in our DFT code, 4 runs (167 atoms): 531 to 1,352 s each on 16 vCPUs (AMD EPYC, Intel Xeon)."]}